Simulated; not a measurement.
{"material": "amorphous Ga₁₃Se₅₅Te₃₂", "nominal_atomic_percent": {"Ga": 13.0, "Se": 55.0, "Te": 32.0}, "how_its_cells_were_made": "A learned potential (a NEP) cooled 6 melts of about 100 atoms (starting temperature 1200 K) at 0.7 K/ps, under 0.3 GPa, and another, PET-MAD, annealed them. VASP, in r²SCAN+rVV10 without spin, then relaxed each glass's atoms and volume at 0 K. The melts were cooled under a load, which was chosen to bring six trial glasses near their measured densities. So fast a quench leaves more disorder than a real glass has, and the composition may really crystallise or unmix.", "cell": "Number 4 of 6. One cell's values scatter about the glass's.", "atoms_in_the_cell": {"Ga": 14, "Se": 56, "Te": 32}, "structure": {"method": "A learned potential's quench, last relaxed in r²SCAN+rVV10 by our DFT code.", "cubic_cell_side_angstrom": 14.788, "positions_angstrom": {"Ga": [[5.73, 6.32, 12.48], [5.3, 2.08, 8.96], [6.36, 13.6, 10.22], [14.75, 12.24, 10.46], [2.59, 14.53, 9.87], [6.88, 10.8, 12.63], [7.58, 7.89, 0.76], [4.89, 13.34, 7.19], [4.43, 9.22, 0.32], [0.27, 0.84, 12.39], [0.45, 8.99, 8.95], [1.47, 11.94, 7.38], [9.01, 8.14, 12.21], [12.02, 9.65, 10.73]], "Se": [[8.49, 9.68, 14.11], [6.35, 0.64, 7.22], [1.62, 0.6, 14.31], [1.38, 3.89, 14.46], [2.27, 12.48, 11.02], [5.44, 10.32, 2.23], [4.72, 0.55, 10.77], [7.25, 0.03, 2.86], [8.02, 14.64, 8.71], [10.25, 0.45, 4.7], [0.04, 6.34, 2.15], [13.55, 2.63, 13.02], [10.62, 1.16, 0.66], [7.16, 4.95, 6.14], [10.8, 7.28, 4.79], [9.48, 6.43, 0.84], [11.27, 7.64, 11.74], [5.42, 6.99, 0.11], [8.51, 2.04, 4.7], [7.1, 8.78, 2.96], [8.49, 6.97, 8.67], [8.05, 5.99, 12.23], [10.7, 11.44, 11.71], [0.54, 6.5, 5.14], [10.23, 3.14, 14.21], [13.6, 9.48, 7.15], [3.65, 5.06, 4.91], [14.39, 3.1, 6.15], [7.6, 13.03, 12.19], [11.44, 12.19, 1.71], [4.58, 10.48, 13.05], [11.3, 9.87, 8.41], [13.63, 13.51, 12.24], [14.39, 9.89, 11.09], [4.64, 4.16, 12.35], [2.03, 9.29, 0.33], [3.25, 2.98, 8.09], [0.1, 5.94, 14.61], [2.64, 4.27, 1.72], [8.19, 10.53, 6.5], [14.08, 12.53, 8.21], [11.27, 0.81, 6.82], [0.12, 6.62, 9.05], [0.21, 13.99, 2.45], [5.6, 11.83, 8.87], [4.91, 12.49, 4.97], [7.57, 9.47, 10.61], [2.5, 10.03, 8.4], [1.49, 11.41, 5.02], [2.62, 14.13, 7.47], [13.62, 0.97, 6.67], [0.36, 2.94, 3.87], [3.94, 13.2, 1.47], [0.98, 1.43, 10.23], [6.94, 3.54, 9.94], [12.38, 4.39, 2.18]], "Te": [[12.28, 2.29, 10.85], [5.04, 8.44, 6.9], [14.13, 12.61, 4.42], [1.33, 8.62, 2.65], [7.41, 12.88, 4.64], [12.74, 1.92, 1.98], [4.1, 2.24, 1.83], [11.06, 4.78, 4.51], [6.57, 3.02, 0.65], [2.16, 7.29, 12.04], [3.82, 2.63, 5.63], [1.72, 0.81, 3.85], [13.55, 10.43, 2.05], [9.0, 2.82, 8.58], [11.24, 8.09, 1.86], [6.07, 4.93, 3.88], [9.61, 2.67, 11.8], [9.52, 10.84, 2.59], [6.42, 13.36, 0.88], [7.64, 7.53, 6.24], [4.57, 8.07, 10.78], [10.41, 10.57, 5.28], [12.7, 9.07, 14.49], [10.33, 5.33, 8.4], [6.83, 0.72, 13.9], [4.3, 6.36, 8.55], [11.44, 14.35, 11.2], [2.5, 4.77, 11.09], [8.89, 3.85, 2.84], [9.27, 11.19, 9.56], [13.58, 6.87, 6.82], [2.93, 13.17, 13.8]]}}, "density": {"method": "The volume that VASP's r²SCAN+rVV10 gave after the learned potential's quench.", "known_error": "It was about 4% under the measured density in 32 chalcogenide glasses and films.", "g_per_cm3": 4.87}, "thermal_conductivity": {"method": "Calculated by the harmonic theory of Allen and Feldman, in r²SCAN+rVV10 without spin, by our plane-wave PAW DFT code. That relaxed the cell's atoms again at its volume, to 0.003 eV/Å, and found its force constants by perturbation theory, at 420 eV and Γ. They were interpolated to 4×4×4 wavevectors. The long-ranged forces of the Born charges are left out in this cell, where the filled and empty levels at that k-point, which may be a defect's, lie within 0.5 eV, and the levels there are smeared by 0.05 eV. A mode's diffusivity sums its couplings to the others by the heat flux, and we gave that sum's delta function a Gaussian's standard deviation of 0.32 meV, which is four spacings of the lower half of the modes. The modes have Bose–Einstein statistics, and the structure is frozen at every temperature. Anharmonicity, the long free paths of sound waves, any electrons' heat and a film's interfaces are left out.", "known_error": "It usually reads low, and it failed its check on changes. For about 35 chalcogenide glasses and films at room temperature, it gave a median of about 0.75 of the measured value, and 0.6 to 1.15 for eight in ten. Most bulk selenides read about 0.7, as did Ge₂Sb₂Te₅, the best-measured film, while one laboratory's films and two Te-rich glasses mostly read high. It followed the changes among bulk Ge–Ga–Se glasses, but among like tellurides it did worse than assuming none. Other temperatures are unchecked, and many such glasses soften or crystallise below 600 K.", "at_300_k_w_per_m_k": 0.13, "along_x_y_and_z_at_300_k_w_per_m_k": [0.149, 0.114, 0.127], "by_temperature_w_per_m_k": {"100 K": 0.121, "150 K": 0.126, "200 K": 0.128, "250 K": 0.129, "300 K": 0.13, "400 K": 0.13, "500 K": 0.131, "600 K": 0.131}}, "run_times": ["r²SCAN+rVV10 relaxation, perturbation theory and Allen–Feldman sums in our DFT code (102 atoms): 5,177 s on 16 vCPUs (AMD EPYC)."]}